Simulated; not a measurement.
{"formula": "BaV2O6", "space_group": "C222", "property": "pair of antisites", "of": {"defect": "Ba and V on each other's sites", "charge": 0}, "method": {"name": "r²SCAN supercell, relaxed in a fixed cell", "program": "dft", "known_error": "It wasn't checked against measurement; in seven tests a larger cell changed it by up to 0.34 eV, and may change it by more where the two atoms aren't neighbours or leave their sites."}, "notes": ["Only the neutral defect was calculated, though in a crystal with a gap a charged one may cost less.", "An element's sites are numbered in the order in which the structure lists them.", "The remaining notes are on the crystal's structure and ground state.", "In our tests on thirteen oxides of pentavalent V, the gap in r²SCAN was from 13% narrower than the measured one to 30% wider, and more often wider."], "caution": "The crystal's structure or ground state is in some doubt; see the notes after the results.", "values": {"energy_to_exchange_two_nearby_atoms_eV": null}, "structure": {"cell": {"a": 8.479, "b": 12.665, "c": 7.929}, "sites": [["Ba", "2a", 0, 0, 0], ["Ba", "4h", 0, 0.1638, 0.5], ["V", "4k", 0.25, 0.25, 0.9345], ["V", "8l", 0.176, 0.4265, 0.2599], ["O", "4j", 0, 0.5, 0.2469], ["O", "8l", 0.094, 0.2257, 0.8178], ["O", "8l", 0.1671, 0.0009, 0.7005], ["O", "8l", 0.1686, 0.3401, 0.4122], ["O", "8l", 0.2242, 0.3668, 0.0613]], "relaxed_in": "r²SCAN", "starting_structure": "a calculated one from the Materials Project"}, "ground_state": {"method": "r²SCAN", "program": "dft", "energy_above_hull_meV_per_atom": 0, "magnetic_order": "none"}, "notes_on_the_results": {"notes": ["Its energy isn't settled. It moves atoms over 5.0 Å away by up to 0.9 Å, so the whole supercell is changing its structure. In a supercell of 81 atoms that repeats every 11.0 Å, the calculation gave 2.61 eV for the exchange of Ba2–V1 (4.19 Å). A lone swap's energy in this crystal may be very different, so nothing here counts as a value. A learned potential (PET-OMat) finds the crystal itself ready to distort, which may be its own error, so DFT started from the undistorted crystal. Other minima weren't looked for, and one may be lower.", "The remaining notes are on the crystal's structure and ground state.", "Only estimates put some other structures of this formula higher, so one may still be lower. They rest partly on a stored DFT result in the DFT code's r²SCAN+rVV10, shifted by a fit to the scale of the DFT code's r²SCAN, and partly on a structure that a learned potential relaxed, and DFT didn't."]}, "run_times": {"this_property": ["The learned potential PET-OMat, relaxations of a supercell with an antisite pair (81 atoms, 4 defect positions): 1.9 min on 16 vCPUs (Intel Xeon).", "r²SCAN relaxation in a fixed cell, 5 runs (81 atoms, 9 k-points): from 14 min (14 steps) to 54 min (37 steps) on 16 vCPUs, summing to 2.9 h.", "r²SCAN single point, 10 runs (81 atoms): from 85 s (18 k-points) to 6.1 min (9 k-points, spin-polarised) on 16 vCPUs, summing to 37 min.", "r²SCAN single point, 2 runs (27 atoms): 40 s (27 k-points) and 70 s (54 k-points) on 4 vCPUs (Intel Xeon).", "Together these used 57 vCPU-hours.", "Its runs, timed or not, include those on the perfect crystal."]}}